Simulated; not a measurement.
{"series": "Al0.67Sc0.33N with 4 X on cation sites, in a cell of 48 formula units, as a film at +1% strain", "what_changes": "the element X", "about": "These values are gathered from the members' own records, and the series may have further members that aren't given here. A pair of members is compared in the methods that have both. The methods disagree on it if two put it in opposite orders, each by more than any stated margin, and it's otherwise too close to tell if one is within that margin. Signs are counted likewise. A percentage is null where the mean size is within the margin. Agreement between methods doesn't show that they're right.", "quantities": [{"quantity": "the wurtzite phase's gap, in eV", "methods_and_checks": ["DFT, from structures that the learned potential PET-MAD proposed. Each semilocal functional has its own relaxations, and any other method is a single point on those of r²SCAN+rVV10. A film is a bulk cell, strained from its own composition's stress-free wurtzite phase. The gap counts a defect's level. The nearest checks against measurements follow. The HSE06 gap, against AlScN, AlBN, AlYN and ZnMgO films: 12% off on 13 values (mark 10%); the changes are 39% off; 7 of 8 go the right way. This missed our marks."], "members": [{"member": "B", "r²SCAN+rVV10": 2.69, "r²SCAN": 2.71, "PBEsol": 2.25, "LDA": 2.21, "HSE06": 3.55}, {"member": "Y", "r²SCAN+rVV10": 3.38, "r²SCAN": 3.44, "PBEsol": 2.86, "LDA": 2.78, "HSE06": 4.19}, {"member": "La", "r²SCAN+rVV10": 2.93, "r²SCAN": 2.96, "PBEsol": 2.48, "LDA": 2.49, "HSE06": 3.76}, {"member": "Ga", "r²SCAN+rVV10": 3.46, "r²SCAN": 3.52, "PBEsol": 2.95, "LDA": 2.88, "HSE06": 4.32}], "agreement": {"margin": 0.03, "all methods": {"on_each_member's_sign": {"agree": 4, "disagree": 0}, "on_each_pair's_order": {"agree": 6, "disagree": 0}}, "r²SCAN against r²SCAN+rVV10": {"on_each_member's_sign": {"agree": 4, "disagree": 0}, "on_each_pair's_order": {"agree": 6, "disagree": 0}, "mean_difference": 0.0425, "mean_absolute_difference_as_percent_of_the_mean_size": 1.4, "mean_absolute_difference_in_changes_between_members_as_percent_of_their_mean_size": 5.4}, "PBEsol against r²SCAN+rVV10": {"on_each_member's_sign": {"agree": 4, "disagree": 0}, "on_each_pair's_order": {"agree": 6, "disagree": 0}, "mean_difference": -0.48, "mean_absolute_difference_as_percent_of_the_mean_size": 15.4, "mean_absolute_difference_in_changes_between_members_as_percent_of_their_mean_size": 10.9}, "LDA against r²SCAN+rVV10": {"on_each_member's_sign": {"agree": 4, "disagree": 0}, "on_each_pair's_order": {"agree": 6, "disagree": 0}, "mean_difference": -0.525, "mean_absolute_difference_as_percent_of_the_mean_size": 16.9, "mean_absolute_difference_in_changes_between_members_as_percent_of_their_mean_size": 21.0}, "HSE06 against r²SCAN+rVV10": {"on_each_member's_sign": {"agree": 4, "disagree": 0}, "on_each_pair's_order": {"agree": 6, "disagree": 0}, "mean_difference": 0.84, "mean_absolute_difference_as_percent_of_the_mean_size": 27.0, "mean_absolute_difference_in_changes_between_members_as_percent_of_their_mean_size": 6.5}}}, {"quantity": "the barrier to uniform reversal by the layered hexagonal structure, in meV per formula unit", "methods_and_checks": ["DFT, from structures that the learned potential PET-MAD proposed. Each semilocal functional has its own relaxations, and any other method is a single point on those of r²SCAN+rVV10. A film is a bulk cell, strained from its own composition's stress-free wurtzite phase. A barrier is its top over the starting state, so it leaves out the larger climb from any lower structure on the way. Barriers have no measured values. The nearest checks against measurements follow, for r²SCAN+rVV10. The steepest slope of a uniform reversal's energy against its polarisation, in stress-free cells, against alloy films' coercive fields: 4.0 times as large on 9 values (mark 50%). This missed our marks. In clamped AlScN it's 6 times. Films switch by nuclei and moving walls. That slope's relative changes, against those of coercive fields: the changes are 39% off; 12 of 14 go the right way. This met our marks."], "members": [{"member": "B", "note": "No value, as the reversed state had 1 of its 24 columns turn back."}, {"member": "Y", "r²SCAN+rVV10": 166.5, "r²SCAN": 177.6, "PBEsol": 126.3, "LDA": 119.7, "HSE06": 164.2}, {"member": "La", "r²SCAN+rVV10": 247.4, "r²SCAN": 253.5, "PBEsol": 205.8, "LDA": 207.4, "HSE06": 244.1}, {"member": "Ga", "r²SCAN+rVV10": 183.5, "r²SCAN": 195.0, "PBEsol": 147.0, "LDA": 138.9, "HSE06": 184.5}], "agreement": {"margin": 2.0, "all methods": {"on_each_member's_sign": {"agree": 3, "disagree": 0}, "on_each_pair's_order": {"agree": 3, "disagree": 0}}, "r²SCAN against r²SCAN+rVV10": {"on_each_member's_sign": {"agree": 3, "disagree": 0}, "on_each_pair's_order": {"agree": 3, "disagree": 0}, "mean_difference": 9.57, "mean_absolute_difference_as_percent_of_the_mean_size": 4.8, "mean_absolute_difference_in_changes_between_members_as_percent_of_their_mean_size": 6.7}, "PBEsol against r²SCAN+rVV10": {"on_each_member's_sign": {"agree": 3, "disagree": 0}, "on_each_pair's_order": {"agree": 3, "disagree": 0}, "mean_difference": -39.4, "mean_absolute_difference_as_percent_of_the_mean_size": 19.8, "mean_absolute_difference_in_changes_between_members_as_percent_of_their_mean_size": 6.3}, "LDA against r²SCAN+rVV10": {"on_each_member's_sign": {"agree": 3, "disagree": 0}, "on_each_pair's_order": {"agree": 3, "disagree": 0}, "mean_difference": -43.8, "mean_absolute_difference_as_percent_of_the_mean_size": 22.0, "mean_absolute_difference_in_changes_between_members_as_percent_of_their_mean_size": 8.4}, "HSE06 against r²SCAN+rVV10": {"on_each_member's_sign": {"agree": 3, "disagree": 0}, "on_each_pair's_order": {"agree": 3, "disagree": 0}, "mean_difference": -1.53, "mean_absolute_difference_as_percent_of_the_mean_size": 1.1, "mean_absolute_difference_in_changes_between_members_as_percent_of_their_mean_size": 5.3}}}, {"quantity": "the barrier on the lowest free path found, in meV per formula unit", "methods_and_checks": ["DFT, from structures that the learned potential PET-MAD proposed. Each semilocal functional has its own relaxations, and any other method is a single point on those of r²SCAN+rVV10. A film is a bulk cell, strained from its own composition's stress-free wurtzite phase. A barrier is its top over the starting state, so it leaves out the larger climb from any lower structure on the way. On a free path the rows of atoms needn't reverse in step, so its barrier depends on the cell's size. The main method is r²SCAN+rVV10. The other methods have only the saddle that is highest in the main one. Barriers have no measured values. The nearest checks against measurements follow, for r²SCAN+rVV10. The steepest slope of a uniform reversal's energy against its polarisation, in stress-free cells, against alloy films' coercive fields: 4.0 times as large on 9 values (mark 50%). This missed our marks. In clamped AlScN it's 6 times. Films switch by nuclei and moving walls. That slope's relative changes, against those of coercive fields: the changes are 39% off; 12 of 14 go the right way. This met our marks."], "members": [{"member": "B", "note": "No value, for a reason that its own record gives."}, {"member": "Y", "r²SCAN+rVV10": 53.7, "r²SCAN": 53.5, "PBEsol": 47.9, "LDA": 47.3, "HSE06": 51.7}, {"member": "La", "r²SCAN+rVV10": 58.8, "r²SCAN": 55.2, "PBEsol": 57.7, "LDA": 61.2, "HSE06": 54.6}, {"member": "Ga", "r²SCAN+rVV10": 59.9, "r²SCAN": 58.3, "PBEsol": 56.3, "LDA": 56.8, "HSE06": 57.0}], "agreement": {"margin": 2.0, "all methods": {"on_each_member's_sign": {"agree": 3, "disagree": 0}, "on_each_pair's_order": {"agree": 1, "disagree": 1, "too_close_to_tell": 1}}, "r²SCAN against r²SCAN+rVV10": {"on_each_member's_sign": {"agree": 3, "disagree": 0}, "on_each_pair's_order": {"agree": 1, "disagree": 0, "too_close_to_tell": 2}, "mean_difference": -1.8, "mean_absolute_difference_as_percent_of_the_mean_size": 3.1, "mean_absolute_difference_in_changes_between_members_as_percent_of_their_mean_size": 54.8}, "PBEsol against r²SCAN+rVV10": {"on_each_member's_sign": {"agree": 3, "disagree": 0}, "on_each_pair's_order": {"agree": 2, "disagree": 0, "too_close_to_tell": 1}, "mean_difference": -3.5, "mean_absolute_difference_as_percent_of_the_mean_size": 6.1, "mean_absolute_difference_in_changes_between_members_as_percent_of_their_mean_size": 75.8}, "LDA against r²SCAN+rVV10": {"on_each_member's_sign": {"agree": 3, "disagree": 0}, "on_each_pair's_order": {"agree": 2, "disagree": 0, "too_close_to_tell": 1}, "mean_difference": -2.37, "mean_absolute_difference_as_percent_of_the_mean_size": 6.9, "mean_absolute_difference_in_changes_between_members_as_percent_of_their_mean_size": 141.9}, "HSE06 against r²SCAN+rVV10": {"on_each_member's_sign": {"agree": 3, "disagree": 0}, "on_each_pair's_order": {"agree": 2, "disagree": 0, "too_close_to_tell": 1}, "mean_difference": -3.03, "mean_absolute_difference_as_percent_of_the_mean_size": 5.3, "mean_absolute_difference_in_changes_between_members_as_percent_of_their_mean_size": 35.5}}}, {"quantity": "the polarisation that reverses by the layered hexagonal structure, in μC/cm²", "methods_and_checks": ["DFT, from structures that the learned potential PET-MAD proposed. Each semilocal functional has its own relaxations, and any other method is a single point on those of r²SCAN+rVV10. A film is a bulk cell, strained from its own composition's stress-free wurtzite phase. The nearest checks against measurements follow, for r²SCAN+rVV10. The polarisation, against the remanent one of AlScN, AlBN, AlYN, AlGdN, GaScN and ZnMgO films: 7% off on 15 values (mark 10%); the changes are 37% off; 6 of 6 go the right way. This met our marks."], "members": [{"member": "B", "note": "No value, as the reversed state had 1 of its 24 columns turn back."}, {"member": "Y", "r²SCAN+rVV10": 94.1, "r²SCAN": 95.4, "PBEsol": 90.7, "LDA": 89.9}, {"member": "La", "r²SCAN+rVV10": 98.2, "r²SCAN": 98.8, "PBEsol": 96.0, "LDA": 96.4}, {"member": "Ga", "r²SCAN+rVV10": 104.4, "r²SCAN": 105.5, "PBEsol": 102.4, "LDA": 102.1}], "agreement": {"margin": 0.3, "all methods": {"on_each_member's_sign": {"agree": 3, "disagree": 0}, "on_each_pair's_order": {"agree": 3, "disagree": 0}}, "r²SCAN against r²SCAN+rVV10": {"on_each_member's_sign": {"agree": 3, "disagree": 0}, "on_each_pair's_order": {"agree": 3, "disagree": 0}, "mean_difference": 1.0, "mean_absolute_difference_as_percent_of_the_mean_size": 1.0, "mean_absolute_difference_in_changes_between_members_as_percent_of_their_mean_size": 6.8}, "PBEsol against r²SCAN+rVV10": {"on_each_member's_sign": {"agree": 3, "disagree": 0}, "on_each_pair's_order": {"agree": 3, "disagree": 0}, "mean_difference": -2.53, "mean_absolute_difference_as_percent_of_the_mean_size": 2.6, "mean_absolute_difference_in_changes_between_members_as_percent_of_their_mean_size": 13.6}, "LDA against r²SCAN+rVV10": {"on_each_member's_sign": {"agree": 3, "disagree": 0}, "on_each_pair's_order": {"agree": 3, "disagree": 0}, "mean_difference": -2.77, "mean_absolute_difference_as_percent_of_the_mean_size": 2.8, "mean_absolute_difference_in_changes_between_members_as_percent_of_their_mean_size": 23.3}}}]}